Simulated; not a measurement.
{"formula": "C8H8OS2", "space_group": "P-1", "property": "refractive index and optical absorption", "method": {"name": "r²SCAN+rVV10 by independent particles, moved to HSE06's gap, without excitons, local fields, phonons or spin–orbit coupling", "program": "dft", "known_error": "In our tests on three crystals of molecules or rare-gas atoms the refractive index was 6 to 9% too high, partly because their relaxed cells are denser than the measured ones."}, "notes": ["Local fields, which are strong in a molecule or a molecular ion, would lower the index most along its bonds, and can halve the birefringence, though they hardly changed a carbonate's.", "The onsets rest on HSE06's gap, which is too narrow in such crystals, and leave out excitons, which lower a real edge and so take back much of that error, or reverse it. In our two tests, that gap lay 0.3 and 0.4 eV above the measured edge of absorption.", "Coordinates of k are in the reciprocal axes of the conventional cell.", "The remaining notes are on the crystal's structure and ground state.", "In a crystal of molecules, the gap in r²SCAN+rVV10 was typically 35 to 45% narrower than by G₀W₀ in our tests."], "structure": {"cell": {"a": 6.689, "b": 8.034, "c": 8.1, "alpha": 82.22, "beta": 85.82, "gamma": 62.79}, "sites": [["C", "2i", 0.0884, 0.3084, 0.3682], ["C", "2i", 0.1311, 0.1998, 0.085], ["C", "2i", 0.1637, 0.3311, 0.188], ["C", "2i", 0.1925, 0.1055, 0.4415], ["C", "2i", 0.2171, 0.0458, 0.6125], ["C", "2i", 0.2524, 0.9986, 0.1617], ["C", "2i", 0.2729, 0.9631, 0.3383], ["C", "2i", 0.3426, 0.846, 0.0754], ["H", "2i", 0.0488, 0.7601, 0.9199], ["H", "2i", 0.0696, 0.4771, 0.1335], ["H", "2i", 0.0954, 0.6318, 0.6256], ["H", "2i", 0.1362, 0.3875, 0.4431], ["H", "2i", 0.1554, 0.1523, 0.7009], ["H", "2i", 0.1906, 0.2124, 0.9569], ["H", "2i", 0.3409, 0.299, 0.1864], ["H", "2i", 0.3383, 0.8534, 0.9405], ["O", "2i", 0.3069, 0.8734, 0.6677], ["S", "2i", 0.4049, 0.7287, 0.4229], ["S", "2i", 0.4693, 0.6272, 0.1849]], "relaxed_in": "r²SCAN+rVV10", "starting_structure": "a measured one from the Crystallography Open Database"}, "values": {"refractive_index_at_long_wavelengths": 2.01, "electronic_permittivity": 4.16, "refractive_index_at_589_nm": 2.19, "refractive_index_at_589_nm_by_polarisation": {"at 4° from a": 1.63, "at 52° from b": 2.03, "at 37° from c": 2.89}, "birefringence_at_long_wavelengths": 0.84, "birefringence_at_589_nm": 1.259, "abbe_number": 4.5, "onset_of_direct_absorption_at_1_per_μm_eV": 2.86, "onset_above_band_gap_eV": 0.12, "onset_of_direct_absorption_at_10_per_μm_eV": 2.86, "direct_absorption_at_589_nm_per_μm": 0, "efficiency_of_an_ideal_solar_cell_0.5_μm_thick_by_direct_absorption_percent": 4.5}, "ground_state": {"method": "r²SCAN+rVV10", "program": "dft", "energy_above_hull_meV_per_atom": 167, "magnetic_order": "none"}, "notes_on_the_results": {"notes": ["Every transition is moved up by 0.60 eV, which makes the least direct gap 2.86 eV, as in HSE06. The band gap in HSE06 is 2.74 eV, and without phonons nothing is absorbed between the two.", "The transition across r²SCAN+rVV10's least direct gap, at the zone-boundary point k = (0, 0.5, 0.5), is weak: its Kane energy 2|p|²/m is 0.99 eV, as a mean over polarisations. The first transition at that point whose mean Kane energy is 1 eV or more lies 2.04 eV higher. But absorption is strong just above that gap, so the transition across the least direct gap doesn't describe the edge.", "Some polarisation reaches 1 per μm at 2.86 eV, and each has done so by 3.69 eV. But they don't all reach it at once until 4.54 eV.", "Up to 10 eV, the mean ε₂, smoothed by 0.1 eV, has 5 peaks, of which the lowest in energy and the most prominent are 9.2 at 3.0 eV, 4.4 at 5.1 eV, 2.8 at 5.8 eV and 3.0 at 7.4 eV.", "The mean indices, the absorption, its onsets and the efficiency are from n and k averaged over the three principal polarisations, whose permittivities are the eigenvalues of the complex tensor. The electronic permittivity is the mean of those eigenvalues in the static limit, and so needn't be the mean index squared.", "Sunlight (AM1.5G) offers 3.6 mA/cm² above the band gap of 2.74 eV, of which a film 500 nm thick on a mirror, with no reflection at its front, absorbs 2.0 by direct transitions. With only the radiative loss of a perfect absorber with that gap, a film's efficiency would be 4.5%.", "At photon energies where a polarisation has a negative ε₁ and an ε₂ under 0.05, it reflects light and hardly absorbs it, so its k counts as zero in the absorption, the onsets and the efficiency. That holds for a uniform film, and for these smeared lines, which have no far tails. Lines with tails could absorb much of that light, and so could a film of very fine grains, unless all three ε₁ are negative. Counting that k would raise the efficiency from 4.5 to 5.8%."]}, "run_times": {"this_property": ["HSE06 single point with band energies (38 atoms, 36 k-points, bands at 7 k-points): 47 s on 32 vCPUs (Intel Xeon).", "r²SCAN+rVV10 single point with independent-particle optics (38 atoms, 48 k-points, 24-point k-mesh for the optics, 151 bands, k·p interpolation between the k-points): 22 s on 16 vCPUs (AMD EPYC).", "r²SCAN+rVV10 single point with independent-particle optics (38 atoms, 48 k-points, 1 k-point for the optics, 50 empty bands): 17 s on 16 vCPUs (AMD EPYC).", "Together these used 35 vCPU-minutes."]}}